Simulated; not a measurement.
{"formula": "RbCO2N4", "space_group": "C2/c", "property": "elastic stiffness", "method": {"name": "r²SCAN, from the stresses under strains of about 1% with the atoms relaxed, at 0 K", "program": "dft", "known_error": "In our tests of r²SCAN on semiconductors and insulators without moments, the bulk modulus was typically 6% from the measured one (167 crystals), and the shear modulus 4%, mostly too high (57)."}, "notes": ["The constants are the independent ones, in Voigt's notation, with x along a and y in the plane of a and b.", "The first three moduli are a polycrystal's, as Hill's means of Reuss's and Voigt's bounds, and they give the sound speeds and the Debye temperature. The hydrostatic bulk modulus is a single crystal's, in the limit of zero pressure. The minimum conductivity is Cahill's estimate of what vibrations alone would carry in the same solid fully disordered, at high temperature, and isn't the crystal's.", "An elastically stable crystal can still have unstable vibrations.", "The remaining notes are on the crystal's structure and ground state.", "The gap in r²SCAN is typically 20 to 30% too narrow, by our tests."], "structure": {"cell": {"a": 9.128, "b": 11.574, "c": 9.222, "beta": 110.91}, "sites": [["Rb", "4e", 0, 0.043, 0.25], ["Rb", "4e", 0, 0.4545, 0.25], ["C", "8f", 0.0996, 0.233, 0.9559], ["O", "8f", 0.1415, 0.3823, 0.584], ["O", "8f", 0.1974, 0.2565, 0.3076], ["N", "8f", 0.0542, 0.1995, 0.5959], ["N", "8f", 0.1513, 0.3395, 0.9378], ["N", "8f", 0.1652, 0.2786, 0.624], ["N", "8f", 0.1976, 0.1437, 0.0178]], "relaxed_in": "r²SCAN", "starting_structure": "a measured one from the Crystallography Open Database"}, "values": {"bulk_modulus_GPa": 21.2, "shear_modulus_GPa": 7.9, "young_modulus_GPa": 21.1, "poisson_ratio": 0.33, "elastically_stable": true, "elastic_constants_GPa": {"C11": 43.0, "C12": 21.0, "C13": 15.6, "C22": 44.6, "C23": 15.0, "C33": 25.2, "C44": 9.5, "C55": 7.8, "C66": 6.8, "C15": 10.2, "C25": 6.4, "C35": 2.0, "C46": 3.1}, "density_g_per_cm3": 2.71, "hydrostatic_bulk_modulus_GPa": 18.5, "bulk_modulus_bounds_GPa": [18.5, 24.0], "shear_modulus_bounds_GPa": [6.9, 8.9], "universal_anisotropy_index": 1.8, "bulk_over_shear_modulus": 2.69, "young_moduli_along_x_y_z_GPa": [21.9, 30.7, 17.2], "linear_compressibilities_along_x_y_z_per_TPa": [18.0, 11.1, 25.0], "longitudinal_sound_speed_km_per_s": 3.43, "transverse_sound_speed_km_per_s": 1.71, "mean_sound_speed_km_per_s": 1.92, "debye_temperature_K": 235, "minimum_lattice_thermal_conductivity_W_per_m_K": 0.65}, "ground_state": {"method": "r²SCAN", "program": "dft", "energy_above_hull_meV_per_atom": 682, "magnetic_order": "none"}, "run_times": {"this_property": ["r²SCAN relaxation in a fixed cell for the elastic constants, 3 runs (32 atoms, 45 k-points): from 4 s (7 steps) to 5 s (11 steps) on one H100 GPU, summing to 13 s.", "r²SCAN relaxation in a fixed cell for the elastic constants, 2 runs (32 atoms, 45 k-points): 42 s (9 steps) and 90 s (11 steps) on 4 vCPUs (AMD EPYC 9R45).", "r²SCAN relaxation in a fixed cell for the elastic constants, 4 runs (32 atoms, 45 k-points): from 16 s (6 steps) to 47 s (10 steps) on 16 vCPUs (AMD EPYC), summing to 1.9 min.", "Together these used 39 vCPU-minutes and 13 s of an H100."]}}